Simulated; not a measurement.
{"formula": "Ba2UNpO6", "space_group": "C2/m", "property": "altermagnetism and spin splitting", "method": {"name": "r²SCAN+U (U = 1 eV on uranium and 1 eV on Np)", "program": "dft", "known_error": "Its classing of a given order agreed with a second analysis for all 137 antiferromagnets in our tests, so it is as sure as the calculated order and structure."}, "notes": ["The values leave out spin–orbit coupling.", "The remaining notes are on the crystal's structure and ground state.", "The moments on uranium and neptunium are the spins alone, without the orbital moment, which opposes the spin and is usually as large or larger. The real moments on uranium and neptunium, and their order, may be quite different, or they may vanish.", "An order of f orbitals can distort a crystal far more here than it really does.", "In our tests on UO₂, CeO₂ and CeF₃, the gap in r²SCAN+U was about 1 to 3 eV too narrow (against the measured gaps in Chen and Kaltsoyannis, J. Phys. Chem. C 126, 11426, 2022; Lukens et al., Chemical Science, 2023; and Itoh et al., Journal of Luminescence, 2009).", "With spin–orbit coupling a gap in r²SCAN+U is usually too narrow, so it needn't be nearer the real one than the gap without.", "r²SCAN+U can choose the wrong magnetic order, or give one to a crystal that really has none."], "caution": "The crystal's structure or ground state is in some doubt; see the notes after the results.", "structure": {"cell": {"a": 10.772, "b": 6.233, "c": 6.297, "beta": 125.41}, "sites": [["Ba", "4i", 0.2486, 0, 0.738], ["U", "2a", 0, 0, 0], ["Np", "2d", 0, 0.5, 0.5], ["O", "4i", 0.2501, 0, 0.1666], ["O", "8j", 0.0482, 0.2494, 0.3003]], "relaxed_in": "r²SCAN+U (U = 1 eV on uranium and 1 eV on Np)", "starting_structure": "a calculated one from the Alexandria database"}, "values": {"is_altermagnet": false, "largest_spin_moment_within_a_sphere_μB": 2.61}, "ground_state": {"method": "r²SCAN+U", "program": "dft", "energy_above_hull_meV_per_atom": 0, "magnetic_order": "antiferromagnetic"}, "notes_on_the_results": {"notes": ["In the calculated order, spins are parallel out to 4.39 Å, and opposed in all of the Np–U pairs at 4.43 Å and in 2/3 of the Np–Np pairs at 6.23 Å. The real crystal's pattern can be another.", "It isn't an altermagnet, since a translation takes one spin's atoms to the other's, which makes the two spins' bands the same at every k-point. None of the orders that were searched is one.", "The remaining notes are on the crystal's structure and ground state.", "The crystal's relaxation began in space group I4/m with 10 atoms in the primitive cell, and didn't keep that symmetry."]}}